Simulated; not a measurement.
{"material": "amorphous Al₈₉Si₁₁ oxide", "nominal_atomic_percent": {"Al": 34.83, "O": 60.86, "Si": 4.31}, "how_its_cells_were_made": "The learned potential PET-MAD-S 1.6 cooled 6 melts of about 98 atoms (starting temperature 3200 to 3500 K) at 70 to 78 K/ps, with its pressure corrected to DFT's, to 45% of their starting temperature, and then to 300 K in a few ps. VASP, in r²SCAN+rVV10 without spin, then relaxed each glass's atoms and volume at 0 K. Springs kept the hot anions from pairing. So fast a quench leaves more disorder than a real glass has, and the composition may really crystallise or unmix.", "cell": "Number 1 of 6. One cell's values scatter about the glass's.", "atoms_in_the_cell": {"Al": 34, "O": 59, "Si": 4}, "structure": {"method": "A learned potential's quench, last relaxed in r²SCAN+rVV10 by our DFT code.", "cubic_cell_side_angstrom": 10.195, "positions_angstrom": {"Al": [[1.15, 1.03, 0.44], [7.97, 1.05, 4.61], [6.42, 6.57, 2.83], [3.07, 9.1, 1.34], [5.19, 1.91, 5.15], [2.41, 2.46, 8.19], [7.54, 3.89, 4.24], [0.63, 0.83, 6.12], [0.34, 3.3, 5.34], [8.89, 2.31, 1.84], [4.72, 4.65, 3.76], [8.73, 10.06, 1.2], [2.37, 6.24, 8.93], [6.14, 1.79, 2.44], [2.25, 8.9, 3.99], [3.78, 7.49, 5.81], [8.61, 5.72, 6.18], [7.4, 4.72, 8.81], [7.79, 7.59, 10.14], [4.9, 3.6, 8.85], [5.34, 6.69, 10.09], [9.98, 6.69, 8.76], [1.43, 1.24, 3.1], [5.59, 9.33, 4.71], [7.87, 2.02, 8.9], [3.29, 4.5, 6.04], [0.87, 4.32, 2.43], [1.36, 6.27, 6.14], [0.07, 3.78, 9.69], [6.71, 7.25, 7.14], [3.5, 3.07, 1.39], [3.16, 6.22, 1.8], [8.03, 8.23, 4.4], [2.02, 9.28, 8.47]], "O": [[1.55, 4.65, 5.49], [5.49, 1.03, 1.0], [2.96, 0.8, 7.97], [7.25, 9.36, 0.34], [7.42, 9.74, 5.19], [3.98, 5.8, 5.05], [0.97, 5.24, 9.31], [2.56, 4.56, 1.95], [3.65, 2.98, 9.85], [1.46, 0.28, 4.7], [2.26, 9.86, 10.16], [3.55, 6.39, 0.01], [0.8, 2.96, 3.62], [2.16, 2.02, 1.62], [10.07, 6.13, 7.05], [7.91, 0.79, 2.76], [0.54, 9.85, 7.47], [8.89, 8.21, 8.6], [4.71, 5.96, 2.5], [1.89, 7.66, 5.3], [8.06, 7.34, 5.91], [0.42, 6.01, 2.53], [4.96, 0.56, 6.25], [1.32, 7.67, 8.86], [8.82, 3.55, 8.74], [2.82, 6.09, 7.23], [1.06, 2.33, 9.37], [9.48, 1.65, 5.31], [8.22, 6.56, 3.24], [4.9, 3.2, 2.46], [9.01, 4.36, 5.15], [6.64, 6.8, 1.08], [8.33, 0.65, 7.93], [8.54, 5.98, 9.57], [7.6, 3.18, 2.65], [3.46, 8.73, 7.51], [4.68, 8.7, 0.65], [6.9, 2.46, 5.1], [9.94, 10.14, 9.92], [3.66, 3.59, 7.52], [5.42, 0.82, 3.79], [1.25, 2.4, 6.69], [6.38, 5.14, 4.11], [2.51, 10.08, 2.65], [5.71, 5.04, 9.46], [0.0, 0.92, 1.92], [7.21, 5.46, 7.21], [9.17, 8.09, 1.23], [6.45, 2.92, 8.48], [9.73, 8.42, 3.72], [9.96, 3.63, 1.23], [2.47, 7.72, 2.27], [3.9, 8.79, 4.56], [5.4, 0.02, 8.78], [6.4, 8.18, 3.58], [6.34, 7.51, 8.85], [8.19, 1.64, 0.39], [4.16, 3.32, 4.96], [5.47, 7.96, 6.21]], "Si": [[4.32, 10.15, 7.59], [5.7, 9.89, 0.16], [9.37, 9.76, 8.46], [9.56, 7.22, 2.6]]}}, "density": {"method": "The volume that VASP's r²SCAN+rVV10 gave after the learned potential's quench.", "known_error": "It was 4% from the measured density (root mean square) in 45 oxide glasses and dense films.", "g_per_cm3": 3.09}, "thermal_conductivity": {"method": "Calculated by the harmonic theory of Allen and Feldman, in r²SCAN+rVV10 without spin, by our plane-wave PAW DFT code. That relaxed the cell's atoms again at its volume, to 0.003 eV/Å, and found its force constants by perturbation theory, at 500 eV and Γ. They were interpolated to 4×4×4 wavevectors, with the long-ranged forces of the Born charges. A mode's diffusivity sums its couplings to the others by the heat flux, and we gave that sum's delta function a Gaussian's standard deviation of 1.6 meV, which is four spacings of the lower half of the modes. The modes have Bose–Einstein statistics, and the structure is frozen at every temperature. Anharmonicity, the long free paths of sound waves, any electrons' heat and a film's interfaces are left out.", "known_error": "It usually reads low, and it failed its check on films. For about 55 bulk oxide glasses at room temperature, it gave a median 0.8 of the measured value, and 0.65 to 1.1 for eight in ten. About a quarter of those were measured as diffusivities, which we multiplied by our own heat capacities. For 19 oxide and nitride films the median was 0.8 too, but that range was 0.5 to 1.6, and it predicted the changes between one laboratory's films no better than assuming none. In–Zn and In–Ga–Zn oxides read 0.45 to 0.75, and no oxide of Hf or Zr could be checked. Other temperatures are nearly unchecked, and the cold values can be much lower still, as Si₃N₄'s was at 100 K.", "at_300_k_w_per_m_k": 1.45, "along_x_y_and_z_at_300_k_w_per_m_k": [1.53, 1.47, 1.36], "by_temperature_w_per_m_k": {"100 K": 0.544, "150 K": 0.874, "200 K": 1.13, "250 K": 1.32, "300 K": 1.45, "400 K": 1.63, "500 K": 1.74, "600 K": 1.8}}, "dielectric_response": {"method": "Perturbation theory in r²SCAN+rVV10 by our DFT code, on a shifted 2×2×2 mesh, with the ions' part from the harmonic modes at Γ. One soft mode can dominate that part in a cell.", "known_error": "These weren't themselves checked against measurements. In 356 oxide cells both constants were a median 2% above those of a method in VASP, whose static constant erred by about 25% against measured oxides. That one was 1.6 to 1.8 times too high for five of nine films with much La or Zr, and only 0.4 to 0.6 of the four highest measured constants, those of Nb₂O₅, SrTa₂O₆, LaLuO₃ and a bismuth borate.", "electronic_dielectric_constant": 2.75, "static_dielectric_constant": 7.2, "mean_born_charges_e": {"Al": 2.76, "O": -1.81, "Si": 3.2}}, "run_times": ["r²SCAN+rVV10 relaxation, perturbation theory with a field and Allen–Feldman sums in our DFT code (97 atoms): 321 s on 16 vCPUs (AMD EPYC)."]}